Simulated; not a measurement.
{"formula": "La2Rh5InSi2", "space_group": "P4/mbm", "property": "plasma frequency and Fermi velocity", "method": {"name": "r²SCAN", "program": "The DFT code and BoltzTraP2 26.3.1", "known_error": "In our tests on 28 metals, its plasma frequencies missed the measured ones by 13% in the median and were mostly too high, most of all in the magnets Fe and FeSn, at 1.7 and 2.6 times the measured."}, "notes": ["BoltzTraP2 interpolated the bands from 78 irreducible k-points. The sums over the Fermi surface are at 300 K, without spin–orbit coupling. The plasma frequency is Drude's, unscreened. All electrons are taken to have one mean free path λ, which isn't calculated. Correlations that make electrons heavier are left out."], "values": {"plasma_frequency_eV": 3.53, "rms_fermi_velocity_1e5_m_per_s": 5.78, "resistivity_times_mean_free_path_1e-16_ohm_m2": 23.7, "lowest_plasma_frequency_eV": 2.12, "highest_plasma_frequency_eV": 5.33, "resistivity_times_mean_free_path_along_best_axis_1e-16_ohm_m2": 10.9, "resistivity_times_mean_free_path_along_worst_axis_1e-16_ohm_m2": 56.5}, "structure": {"cell": {"a": 10.096, "c": 3.507}, "sites": [["La", "4g", 0.178, 0.678, 0], ["Rh", "2c", 0, 0.5, 0.5], ["Rh", "8j", 0.0689, 0.2243, 0.5], ["In", "2a", 0, 0, 0], ["Si", "4g", 0.3805, 0.8805, 0]], "relaxed_in": "r²SCAN", "starting_structure": "a calculated one from the Alexandria database"}, "ground_state": {"method": "r²SCAN", "program": "dft", "energy_above_hull_meV_per_atom": 79, "magnetic_order": "none"}, "notes_on_the_results": {"notes": ["The plasma frequency is 2.12 eV in the ab plane and 5.33 along c, with a root mean square of 3.53. On their own k-mesh, these sums have 0.25 states per eV and atom at the Fermi level.", "The resistivity times λ is 56.5 × 10⁻¹⁶ Ω m² in the ab plane and 10.9 along c, with a harmonic mean of 23.7."]}, "run_times": {"this_property": ["r²SCAN single point with band energies, 3 runs (20 atoms, 126 k-points): from 9 s (bands at 36 k-points) to 65 s (bands at 320 k-points) on 16 vCPUs, summing to 2.0 min.", "BoltzTraP2, band interpolation and Boltzmann transport, 2 runs (20 atoms, 11 bands): 3 s (36 irreducible k-points) and 3 s (78 irreducible k-points) on 4 vCPUs (AMD EPYC).", "Together these used 32 vCPU-minutes."]}}